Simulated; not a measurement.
{"formula": "ZnSn2Se4", "space_group": "C2", "property": "band gap", "method": {"name": "HSE06, without phonons or spin–orbit coupling, but for the values that name the coupling", "program": "dft", "known_error": "In our tests on 27 semiconductors to which it gave under 1 eV, HSE06 missed the measured gap by 0.2 eV on average."}, "notes": ["HSE06's band edges were sought on its k-mesh, at points where the ground state's bands lie at or near their edges, and where its own levels pointed to a narrower gap. So a place that symmetry doesn't fix is usually taken from those bands, and is only rough.", "The change that spin–orbit coupling makes to the gap is from HSE06 made self-consistent with it.", "Coordinates of k are in the reciprocal axes of the conventional cell."], "values": {"band_gap_eV": 0.53, "gap_type": "indirect", "valence_top_at": "near k = (0, 1, 0.22)", "conduction_bottom_at": "zone-boundary point k = (1, 0, −0.5)", "least_direct_gap_eV": 1.26, "least_direct_gap_at": "near k = (0, 1, 0.25)", "band_gap_with_spin_orbit_eV": 0.5, "least_direct_gap_with_spin_orbit_eV": 1.16}, "structure": {"cell": {"a": 8.092, "b": 9.977, "c": 6.256, "beta": 127.75}, "sites": [["Zn", "2a", 0, 0, 0], ["Sn", "2b", 0, 0.2877, 0.5], ["Sn", "2b", 0, 0.749, 0.5], ["Se", "4c", 0.2312, 0.8726, 0.9487], ["Se", "4c", 0.2304, 0.0944, 0.4684]], "relaxed_in": "r²SCAN+rVV10", "starting_structure": "a calculated one from the Alexandria database"}, "ground_state": {"method": "r²SCAN+rVV10", "program": "dft", "energy_above_hull_meV_per_atom": 112, "band_gap_eV": 0.26, "band_gap_with_spin_orbit_eV": 0.24, "magnetic_order": "none"}, "run_times": {"this_property": ["HSE06 single point with band energies, 2 runs (7 atoms): 13 s (16 k-points, bands at 2 k-points) and 31 s (90 k-points, bands at 6 k-points) on 16 vCPUs (AMD EPYC).", "HSE06+SOC single point with band energies (7 atoms, 16 k-points, bands at 2 k-points): 65 s on 16 vCPUs (AMD EPYC).", "Together these used 29 vCPU-minutes."]}}